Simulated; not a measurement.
{"formula": "BaSrMnTe3", "space_group": "Cmcm", "property": "magnetocrystalline anisotropy and orbital moments", "method": {"name": "r²SCAN with spin–orbit coupling, in the projected form, by second variation", "program": "dft", "known_error": "On insulators with first-row d³ or high-spin d⁵ ions in our tests, it missed the measured anisotropy by up to 0.35 meV per magnetic atom. On eight of those in the DFT code, second variation missed by up to 0.13 meV, which was half of that crystal's measured value, and gave the wrong sign for one with a tiny anisotropy. r²SCAN has no unique form for spins that can tilt. On 60 random magnets with small cells, in the DFT code but with older PAW data and coarser k-meshes, the spin–orbit part in its multicollinear form, which we trust less, differed from the projected form's by a median of 21%, and had the other sign for 6. In the projected form, second variation came within 10% of self-consistent runs for 56 of the 58 of those that had both."}, "notes": ["In the calculated order, spins are opposed in all of the Mn–Mn pairs at 4.62 Å and in none at 6.24 Å. The real crystal's pattern can be another.", "The anisotropy is for 0 K, and includes the dipolar energy. We haven't tested the orbital moments against measurements.", "An element's sites are numbered as they come in the structure.", "The remaining notes are on the crystal's structure and ground state.", "Without a U, the gap in r²SCAN+rVV10 of a compound with moments on an open d shell can be several times too narrow.", "With spin–orbit coupling a gap in r²SCAN+rVV10 is usually too narrow, so it needn't be nearer the real one than the gap without.", "r²SCAN+rVV10 can choose the wrong magnetic order, or give one to a crystal that really has none."], "caution": "Some of these results are doubtful; see the notes after them.", "values": {"anisotropy_constant_MJ_per_m3": 0.11, "anisotropy_energy_meV_per_magnetic_atom": 0.15, "easy_axis": "[1 −0.01 0]", "hard_axis": "c", "direction_is_clear_of_the_known_error": false, "orbital_moments_μB": {"spins along [1 −0.01 0]": {"Mn": 0.036, "Te2": 0.001}, "spins along [0.06 1 0]": {"Mn": 0.032, "Te2": 0.004}}}, "structure": {"cell": {"a": 4.623, "b": 15.006, "c": 12.303}, "sites": [["Ba", "4c", 0, 0.2497, 0.25], ["Sr", "4a", 0, 0, 0], ["Mn", "4c", 0, 0.5342, 0.25], ["Te", "4c", 0, 0.9283, 0.25], ["Te", "8f", 0, 0.3557, 0.5755]], "relaxed_in": "r²SCAN+rVV10", "starting_structure": "a calculated one from the Open Quantum Materials Database"}, "ground_state": {"method": "r²SCAN+rVV10", "program": "dft", "energy_above_hull_meV_per_atom": 28, "magnetic_order": "antiferromagnetic"}, "notes_on_the_results": {"notes": ["Spin–orbit coupling is added to the collinear state by second variation. In r²SCAN the spin moments within atomic spheres are Mn ±4.31 μB. Without spin–orbit coupling, and on a rough k-mesh, the gap is about 1.8 eV.", "The easiest direction comes out as [1 −0.01 0]. Spins along [0.06 1 0] cost 0.147 meV per magnetic atom more, and along c, the hardest, 0.316. The barrier between the first two is K = 0.110 MJ/m³. In our tests on insulators semilocal functionals have missed by as much as this K, so which direction is easiest is in some doubt. The order has less symmetry than the crystal, and this is for the domain whose spins are reversed by the shortest step along [1 −1 0] and kept by that along [110].", "In meV per magnetic atom, the energy along [0.06 1 0] less that along [1 −0.01 0] is made of +0.182 from spin–orbit coupling in second variation and −0.035 from the dipolar fields between the atoms (without a sample's shape). Half the change in each element's spin–orbit energy is Ba +0.008, Sr −0.001, Mn +0.051, Te +0.109. That splits what two elements cause together equally between them, and would add up to the first part if second order were exact.", "Orbital moments are means over a site's atoms, projected on orthogonalised (Löwdin) atomic orbitals, in second variation, and positive where parallel to the atom's spin.", "The dipolar part is summed over the spin density of the run without spin–orbit coupling. It leaves out each atom's field on itself, taking an atom to be all the points that lie nearest to it.", "In its projected form, r²SCAN sees the spin density only along the direction that is being tested, so a tilt of the spins away from that direction has no exchange field.", "The finest k-mesh has 96 points, with a smearing of 0.05 eV. The directions are compared by their free energies at that smearing. The PAW data and the cutoff, of 528 eV, are the defaults of the DFT code.", "The remaining notes are on the crystal's structure and ground state.", "The ground state's band edges weren't searched for again with spin–orbit coupling, so its gap with that may be too wide."]}, "run_times": {"this_property": ["r²SCAN single point (24 atoms, 12 k-points, spin-polarised): 15 s on 16 vCPUs (Intel Xeon).", "NumPy and SciPy, dipolar sum over the spin density: 9 s on 16 vCPUs (Intel Xeon).", "r²SCAN single point with force-theorem magnetic anisotropy, continued from the converged state, 2 runs (24 atoms, 12 k-points, spin-polarised): 48 s and 2.4 min (96-point k-mesh for the non-self-consistent bands) on 16 vCPUs (Intel Xeon).", "Together these used 58 vCPU-minutes."]}}